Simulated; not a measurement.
{"formula": "Ca4ScNb3N8", "space_group": "R-3m", "property": "optical response and colour of a metal", "method": {"name": "r²SCAN", "program": "dft", "known_error": "In our tests on 21 metals, its reflectance near 633 nm missed the measured one by 4 percentage points in the median, but by 19 to 28 in copper, TiN and AuAl₂, and in an earlier test by 38 in VN."}, "notes": ["The spectrum is that of independent particles, without local fields or spin–orbit coupling. The free electrons' damping isn't calculated, but taken as 0.1 eV. The transitions between bands are smeared by 0.1 eV, and their lifetimes, which would smooth peaks and dips, are left out.", "A reflectance is a flat surface's at normal incidence, and the colour is that of its mirror reflection in daylight. They and ε are means over polarisations. The film is free-standing and has that mean ε, and the sunlight is AM1.5G. The sphere is far smaller than the wavelength, and a value for a range is a mean over photon energy.", "The lowest plasmon is taken as the first energy at which ε₁ rises through zero with an ε₂ under 2, or under 5 if that zero is sharp. The strongest peak of energy loss can lie far higher."], "structure": {"cell": {"a": 6.398, "c": 16.588}, "sites": [["Ca", "3a", 0, 0, 0], ["Ca", "9e", 0.5, 0, 0], ["Sc", "3b", 0, 0, 0.5], ["Nb", "9d", 0.5, 0, 0.5], ["N", "6c", 0, 0, 0.2383], ["N", "18h", 0.1617, 0.8383, 0.0962]], "relaxed_in": "r²SCAN", "starting_structure": "a calculated one from the Alexandria database"}, "values": {"unscreened_plasma_energy_of_free_electrons_eV": 3.87, "least_unscreened_plasma_energy_over_polarisations_eV": 3.37, "polarisation_of_plasmon_and_onset": "across c", "lowest_plasmon_eV": 1.46, "interband_onset_eV": null, "width_of_clear_window_above_plasmon_eV": 0.7, "reflectance_percent": {"450 nm": 33, "550 nm": 27, "633 nm": 17, "650 nm": 16}, "permittivity_at_633_nm": {"ε1": 5.8, "ε2": 0.58}, "interband_ε2": {"0.5 eV": 5.0, "0.75 eV": 6.8, "1 eV": 2.6, "1.25 eV": 1.2, "1.5 eV": 0.55, "2 eV": 0.38, "3 eV": 9.3, "5 eV": 4.3}, "colour_CIELAB": {"L*": 57, "a*": -7, "b*": -12, "C*": 14}, "sunlight_absorbed_by_an_opaque_piece_percent": 63, "daylight_through_a_10_nm_film_percent": 71, "width_of_hyperbolic_range_eV": 0.0, "absorption_of_a_small_sphere_in_water_um2_per_um3": {"400 to 700 nm": 6.6, "700 to 1350 nm": 19}, "mean_interband_ε2_from_800_to_2500_nm": 3.1}, "ground_state": {"method": "r²SCAN", "program": "dft", "energy_above_hull_meV_per_atom": 39, "magnetic_order": "none"}, "notes_on_the_results": {"notes": ["The free electrons' plasma energy is 3.87 eV (4.1 across c and 3.4 along c). The plasmon is given for light polarised across c, where the crystal conducts best. With the transitions between bands, the lowest plasmon lies at 1.46 eV, where that polarisation's ε₁ rises through zero and ε₂, with the free electrons' part, is 1.3. By axis, the lowest plasmons are: 1.46 eV across c and 1.35 eV along c.", "Up to 8 eV, the mean ε₂ of the transitions between bands has local peaks of 9.3 at 3.0 eV and 9.1 at 7.5 eV. For light polarised across c, the ε₂ of the transitions between bands is already over 1 at 0.3 eV, the lowest energy that is looked at, so no onset is given. But it falls under 1 higher up. Counting only energies below 5 eV, it stays there longest from 1.34 eV, and that stretch ends at 2.16 eV. It stays under 1 from the plasmon up to 2.16 eV, which is a clear window of 0.70 eV.", "Between 0.5 and 5 eV, a small sphere of it in water absorbs with its most prominent peak at 1.27 eV, where its cross-section for each volume is 53 μm² per μm³ and ε is −3.3 + 2.0i for the polarisation that absorbs most. The sphere's plasmon needs ε₁ near −3.5 and a small ε₂.", "From 7.73 eV to 8 eV, the highest that is looked at, ε₁ is negative for one polarisation and positive for another, and that is the widest of several such stretches. But to count as hyperbolic it has to be larger in size than ε₂ in both, and no such range is 0.05 eV wide. Within that stretch it comes nearest at 7.96 eV, where ε is −0.45 + 7.9i across c and 0.69 + 7.9i along c."]}, "run_times": {"this_property": ["r²SCAN single point with independent-particle optics (16 atoms, 7×7×7 k-mesh, 170 bands, k·p interpolation between the k-points): 1.8 min on 4 vCPUs (AMD EPYC)."]}}